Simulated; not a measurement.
{"formula": "Cs2NaFeF6", "space_group": "Fm-3m", "property": "relaxed structure and formation energy", "method": {"name": "r²SCAN+U (U = 2.5 eV on Fe)", "program": "dft", "known_error": "On oxides and halides with a U in our tests, it missed measured formation enthalpies by 0.03 eV per atom and volumes by 1% on average. Its competing phases and elements may have used any of our builds. Put on one zero, their energies agreed within 0.13 meV per atom in nine of ten, but about one magnetic run in fifty ended in another state."}, "notes": ["A learned potential took the relaxation's first steps, and DFT finished it. No distortion of lower symmetry was looked for, except any that an order of spins or orbitals brings, so the crystal may be unstable against one.", "The hull is built from a list of measured and predicted phases of these elements, in the same method. Most of those were relaxed by a learned potential and then loosely by DFT, which in a few left the potential's cell as it was.", "The energies of the metals with a U, and of O₂, F₂ and Cl₂, each have a shift that is fitted to measured formation enthalpies.", "In our tests on fluorides of Cr and Co, the method favoured the metal's higher valence by about 0.2 eV per metal atom, which bears on the energy above the hull.", "The measured crystal that matches it was made under high pressure, and may be only metastable at normal pressure.", "The formation energy is relative to bcc Cs, bcc Na, Fe's fitted energy and F₂'s fitted energy.", "Its gap is called direct or indirect in the zone of the magnetic cell, which is twice as large as the crystal's primitive cell and folds its bands.", "In our tests on five chlorides and bromides, the gap in r²SCAN with a U was up to 1.5 eV too narrow. We have tested no fluoride, whose gap may be several eV too narrow.", "r²SCAN+U can choose the wrong magnetic order, or give one to a crystal that really has none."], "values": {"formation_energy_eV_per_atom": -2.959, "energy_above_hull_meV_per_atom": 0, "band_gap_eV": 3.98, "gap_is_direct": true, "least_direct_gap_eV": 3.98, "density_g_per_cm3": 4.59, "volume_Å3_per_atom": 16.58, "magnetic_order": "antiferromagnetic", "kind_of_order_is_decided_in_this_method": true, "net_moment_μB_per_formula_unit": 0.0, "dimensions_of_bonding": 3, "is_polar": false, "nearest_neighbours_Å": {"Fe–F": 1.96, "Na–F": 2.4, "Cs–F": 3.09}, "neighbours": {"Cs": "12 F at 3.09 Å [CsF₁₂ cuboctahedron]", "Na": "6 F at 2.40 Å [NaF₆ octahedron]", "Fe": "6 F at 1.96 Å [FeF₆ octahedron]", "F": "1 Fe at 1.96 Å, 1 Na at 2.40 Å and 4 Cs at 3.09 Å"}, "shortest_distances_of_other_pairs_Å": {"Cs–Na": 3.78, "Cs–Fe": 3.78}, "lowest_mixture_of_other_formulas": [{"formula": "Cs2FeF5", "space_group": "Pnma", "share_of_atoms": 0.8, "formation_energy_eV_per_atom": -2.917, "structure_is_from": "the Materials Project"}, {"formula": "NaF", "space_group": "Fm-3m", "share_of_atoms": 0.2, "formation_energy_eV_per_atom": -2.962, "structure_is_from": "the Materials Project"}], "energy_above_that_mixture_meV_per_atom": -33}, "measured": ["Measured at an unlisted temperature: a = 8.739 Å (Herdtweck et al., Zeitschrift für anorganische und allgemeine Chemie 539, 87, 1986; COD 1540079). That crystal was made under high pressure. The relaxed volume is 0.6% smaller. In the measured cell, the relaxed fractional coordinates put every atom within 0.02 Å of its measured place.", "Measured: volume 16.68 Å³/atom (diffraction)."], "structure": {"cell": {"a": 8.721}, "sites": [["Cs", "8c", 0.25, 0.25, 0.25], ["Na", "4a", 0, 0, 0], ["Fe", "4b", 0.5, 0.5, 0.5], ["F", "24e", 0.275, 0, 0]], "relaxed_in": "r²SCAN+U (U = 2.5 eV on Fe)", "before_relaxation": {"source": "a measured one from the Crystallography Open Database", "space_group": "Fm-3m", "cell": {"a": 8.739}, "sites": [["Cs", "8c", 0.25, 0.25, 0.25], ["Na", "4a", 0, 0, 0], ["Fe", "4b", 0.5, 0.5, 0.5], ["F", "24e", 0.2769, 0, 0]]}}, "notes_on_the_results": {"notes": ["The lowest orders that were compared lie within 1 meV per magnetic atom of each other, so in this method the crystal would order only below about 10 K, if at all, unless other pairs of spins couple more strongly.", "Through its 6 F, Na shares corners with 6 Fe. Through its 6 F, Fe shares corners with 6 Na. That count leaves out Cs.", "Another structure of this formula, a measured one (COD 1529580) in space group R-3m, is level with the crystal, and its volume is about 4% larger.", "The relaxed crystal is itself among the listed phases, one from the Materials Project, and the Materials Project or the COD lists a sample in its space group.", "Occupations of the d shells' natural orbitals, out of 1 for each spin, with U = 2.5 eV on Fe: Fe, majority 1.00 × 3, 0.99 × 2 and minority 0.20 × 2, 0.08 × 3."]}, "run_times": {"relaxation_and_ground_state": ["r²SCAN+U single point, 6 runs (spin-polarised): from 7 s (10 atoms, 4×4×4 k-mesh) to 12 s (20 atoms, 32 k-points, light settings) on 4 vCPUs (AMD EPYC), summing to 54 s.", "r²SCAN+U single point (20 atoms, 108 k-points, spin-polarised): 8 s on 16 vCPUs (AMD EPYC).", "r²SCAN+U relaxation (10 atoms, 4×4×4 k-mesh, spin-polarised, 5 steps): 13 s on 4 vCPUs (AMD EPYC).", "r²SCAN+U single point (10 atoms, 4×4×4 k-mesh, light settings): 4 s on 4 vCPUs (AMD EPYC).", "r²SCAN+U single point with band energies, 2 runs (20 atoms, 108 k-points, spin-polarised): 10 s (bands at 12 k-points) and 16 s (bands at 43 k-points) on 16 vCPUs (AMD EPYC).", "Together these used 14 vCPU-minutes."]}}